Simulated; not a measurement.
{"formula": "KUBr6", "space_group": "Cc", "property": "Bader charges", "method": {"name": "r²SCAN+rVV10, with Bader's analysis of the density", "program": "our DFT code", "known_error": "In our tests on over 100 crystals, our DFT code's and VASP's mean charges of an element differed by 0.01 e in the median, and by about 0.3 e at most, in perchlorates, where our DFT code's match a calculation with all the electrons."}, "notes": ["Sites are numbered by element in the order of the structure's list, and are given only where an element's atoms differ by 0.05 e or more.", "A Bader charge is not an oxidation state: in a salt it's usually smaller, and in an alloy it also counts how the atoms share the space.", "Our own script averages the atoms' charges, and gives any maximum of the density on a bond between two like atoms of a non-metal or metalloid to those atoms.", "The values leave out spin–orbit coupling.", "The remaining notes are on the crystal's structure and ground state.", "A partly filled 5f shell has several states in r²SCAN, and a calculation can end in one that is up to 0.1 eV per atom above the lowest, with another gap and another ranking of the magnetic orders.", "The ground state's moments on uranium are the spins alone, without the orbital moments that spin–orbit coupling brings. The real moments on uranium, and their order, may be quite different, or they may vanish.", "r²SCAN puts the filled 5f levels of uranium too high and the empty ones too low, so the real gap may be much wider than r²SCAN's, as it was by 1.5 to 2 eV in our tests of three dioxides.", "With spin–orbit coupling a gap in r²SCAN+rVV10 is usually too narrow, so it needn't be nearer the real one than the gap without.", "r²SCAN+rVV10 can choose the wrong magnetic order, or give one to a crystal that really has none."], "caution": "The crystal's structure or ground state is in some doubt; see the notes after the results.", "values": {"mean_charges_e": {"K": 0.87, "U": 2.26, "Br": -0.52}, "charges_of_unlike_sites_e": {"Br1": -0.52, "Br2": -0.53, "Br3": -0.52, "Br4": -0.55, "Br5": -0.5, "Br6": -0.5}, "mean_basin_volumes_Å3": {"K": 22.5, "U": 18.5, "Br": 39.6}}, "structure": {"cell": {"a": 7.504, "b": 12.882, "c": 12.673, "beta": 103.12}, "sites": [["K", "4a", 0, 0.0931, 0], ["U", "4a", 0.0315, 0.4266, 0.0923], ["Br", "4a", 0.0587, 0.4023, 0.4754], ["Br", "4a", 0.2025, 0.3166, 0.9632], ["Br", "4a", 0.2085, 0.1202, 0.459], ["Br", "4a", 0.3612, 0.4671, 0.2256], ["Br", "4a", 0.3586, 0.0451, 0.2099], ["Br", "4a", 0.4885, 0.2428, 0.706]], "relaxed_in": "r²SCAN+rVV10", "starting_structure": "a guess, made by putting other elements into another crystal's structure, and relaxing or resizing it with learned potentials"}, "ground_state": {"method": "r²SCAN+rVV10", "program": "our DFT code", "energy_above_hull_meV_per_atom": 0, "magnetic_order": "antiferromagnetic"}, "notes_on_the_results": {"notes": ["The basins leave out 7% of the cell, where the density is under 0.001 electrons per bohr³.", "The remaining notes are on the crystal's structure and ground state.", "The crystal's relaxation moved far from the starting structure.", "The crystal's strongest bonds, judged by their lengths, formed layers before its relaxation, and now form a three-dimensional network."]}, "run_times": {"this_property": ["Our DFT code, r²SCAN+rVV10 single point with Bader charges (32 atoms, 40 k-points, spin-polarised): 5.2 min on 16 vCPUs (Intel Xeon)."]}}